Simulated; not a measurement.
{"formula": "KNiPO4", "space_group": "Pna2_1", "property": "effective masses", "method": {"name": "r²SCAN+U without spin–orbit coupling or phonons, as the bare bands' conductivity masses, averaged over each edge's carriers at 300 K", "program": "The DFT code and BoltzTraP2 26.3.1"}, "notes": ["A carrier's mass is the harmonic mean over directions.", "The distance to the next band is the least at one k-point, among the states within 0.1 eV of the edge.", "The moments are held in their order, which a real crystal may have lost at 300 K. Another order, even of nearly the same energy, can halve or double a heavy mass.", "Values are capped at 50 mₑ. A heavier mass is only rough, and the interpolation's noise can make it far too light.", "These masses can depend strongly on the U, and with the same U two codes differed by a quarter in one of our tests. Real carriers in such a crystal may hop as small polarons, which are left out.", "Coordinates of k are in the reciprocal axes of the conventional cell.", "The remaining notes are on the crystal's structure and ground state.", "A real form can lie above another if it is made at high pressure or temperature. DFT can also misrank two forms, as r²SCAN puts rutile above anatase, and hcp Co above bcc.", "In our tests on oxides of divalent Mn or Ni, the gap in r²SCAN with a U was mostly too narrow, by up to 1.8 eV.", "r²SCAN+U can choose the wrong magnetic order, or give one to a crystal that really has none."], "caution": "Some of these results are doubtful; see the notes after them.", "values": {"electron_mass_mₑ": 36, "electron_masses_by_direction_mₑ": {"along b": 21, "along c": 29, "along a": "over 50"}, "electron_density_of_states_mass_mₑ": 21, "effective_density_of_conduction_states_at_300_K_per_cm3": 2.4e+21, "conduction_bottom_at": "Γ", "distance_to_the_next_conduction_band_of_its_spin_eV": 0.0, "hole_mass_mₑ": 11, "hole_masses_by_direction_mₑ": {"along c": 7.1, "along b": 12, "along a": 19}, "hole_density_of_states_mass_mₑ": 7.6, "effective_density_of_valence_states_at_300_K_per_cm3": 5.2e+20, "valence_top_at": "zone-boundary point k = (0.5, 0.5, 0.5)", "distance_to_the_next_valence_band_of_its_spin_eV": 0.0}, "structure": {"cell": {"a": 8.653, "b": 9.251, "c": 4.906}, "sites": [["K", "4a", -0.0006, 0.1849, 0], ["Ni", "4a", 0.154, 0.5427, 0.023], ["P", "4a", 0.2095, 0.374, 0.4569], ["O", "4a", 0.0478, 0.4161, 0.3342], ["O", "4a", 0.1827, 0.9826, 0.8121], ["O", "4a", 0.2121, 0.3858, 0.7679], ["O", "4a", 0.2459, 0.2181, 0.3731]], "relaxed_in": "r²SCAN+U (U = 2.4 eV on Ni)", "starting_structure": "a measured one from the Crystallography Open Database"}, "ground_state": {"method": "r²SCAN+U", "program": "dft", "energy_above_hull_meV_per_atom": 28, "magnetic_order": "antiferromagnetic"}, "notes_on_the_results": {"notes": ["Electrons, whose edge lies at Γ: 21.1 mₑ along b, 29.4 along c and 340 along a, with a harmonic mean of 35.6. Their density-of-states mass, with all bands and valleys, is 21.1 mₑ. At the edge's own wavevector, the next band of its spin lies 0.06 eV higher. Among the states within 0.1 eV of the edge, that vertical distance falls to zero.", "The remaining notes are on the crystal's structure and ground state.", "The crystal lies 28 meV per atom above another structure of this formula, one from OQMD in space group R-3."], "on_the_method": {"known_error": "We have no test on magnets or on bands as narrow as its electrons' and holes', whose masses depend strongly on the functional and the U, and whose real carriers often hop as small polarons."}}, "run_times": {"this_property": ["r²SCAN+U single point with band energies, 5 runs (28 atoms, 108 k-points, spin-polarised): from 70 s (bands at 19 k-points) to 3.5 min (bands at 320 k-points) on 16 vCPUs (AMD EPYC), summing to 12 min.", "BoltzTraP2, band interpolation and Boltzmann transport (28 atoms, 18 bands, 304 irreducible k-points): 9 s on 4 vCPUs (AMD EPYC).", "Together these used 3.2 vCPU-hours."]}}